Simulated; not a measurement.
{"series": "On AgCl(100), one Ag atom takes 1 of an anionic ligand in exchange for the surface's halide", "what_changes": "the ligand", "about": "These values are gathered from the members' own records, and the series may have further members that aren't given here. A pair of members is compared in the methods that have both. The methods disagree on it if two put it in opposite orders, each by more than any stated margin, and it's otherwise too close to tell if one is within that margin. Signs are counted likewise. A percentage is null where the mean size is within the margin. Agreement between methods doesn't show that they're right.", "quantities": [{"quantity": "the energy to take up the last ligand from its acid, in eV", "methods_and_checks": ["A model of a step in thermal atomic layer etching. Materials and reagents are varied systematically, so this pair needn't be a known or workable etch. Each value is the energy of its equation's right side less the left, so a large positive one is a very unfavourable step. What isn't in square brackets is a gas. Each gas is the one written molecule, though some would condense or form dimers, as those of Al and Ga do strongly. Plane-wave PAW DFT, with no zero-point terms. Learned potentials proposed the structures, r²SCAN+rVV10 converged them, and any other method is a single point on those. RPBE has no dispersion term, so can put a state that dispersion binds, as it does a large adsorbed molecule, far too high. This sort missed our check against the temperatures at which chlorosilanes and TiCl₄ begin to etch fluoride powders, which tests only an order. Over 17 cases, the energy of an atom's whole removal from one flat face in r²SCAN+rVV10 put 28 of 38 like pairs (74%) in the measured order, where the mark was 75% and chance gives 50%. Those cases rest on seven slabs, and no other ligand or sort of surface was tested. With two or more ligands on the atom, one search alone can miss a far lower form. "], "members": [{"member": "Br", "note": "[surface] + HBr → [Ag with 1 Br] + HCl. As it relaxed in r²SCAN+rVV10, the slab sheared. Every Ag now has another at about 3.1 Å, against 3.9 in the crystal, so this may not be the real face. Its own record lists a doubt.", "r²SCAN+rVV10": -0.34, "HSE06-D3(BJ)": -0.35, "rev-vdW-DF2": -0.29, "RPBE": -0.13, "ωB97M-V": -0.31}, {"member": "CF₃COO", "note": "[surface] + CF₃COOH → [Ag with 1 CF₃COO] + HCl. As it relaxed in r²SCAN+rVV10, the slab sheared. Every Ag now has another at about 3.1 Å, against 3.9 in the crystal, so this may not be the real face. Its own record lists a doubt.", "r²SCAN+rVV10": 0.45, "HSE06-D3(BJ)": 0.87, "rev-vdW-DF2": 0.52, "RPBE": 1.12, "ωB97M-V": 0.82}, {"member": "CH₃", "note": "[surface] + CH₄ → [Ag with 1 CH₃] + HCl. As it relaxed in r²SCAN+rVV10, the slab sheared. Every Ag now has another at about 3.1 Å, against 3.9 in the crystal, so this may not be the real face. Its own record lists a doubt.", "r²SCAN+rVV10": 2.01, "HSE06-D3(BJ)": 2.14, "rev-vdW-DF2": 1.65, "RPBE": 1.57, "ωB97M-V": 2.67}, {"member": "C₂H₅", "note": "[surface] + C₂H₆ → [Ag with 1 C₂H₅] + HCl. As it relaxed in r²SCAN+rVV10, the slab sheared. Every Ag now has another at about 3.1 Å, against 3.9 in the crystal, so this may not be the real face. Its own record lists a doubt.", "r²SCAN+rVV10": 1.97, "HSE06-D3(BJ)": 2.06, "rev-vdW-DF2": 1.64, "RPBE": 1.57, "ωB97M-V": 2.49}, {"member": "HCOO", "note": "[surface] + HCOOH → [Ag with 1 HCOO] + HCl. As it relaxed in r²SCAN+rVV10, the slab sheared. Every Ag now has another at about 3.1 Å, against 3.9 in the crystal, so this may not be the real face. Its own record lists a doubt.", "r²SCAN+rVV10": 0.67, "HSE06-D3(BJ)": 0.99, "rev-vdW-DF2": 0.72, "RPBE": 1.07, "ωB97M-V": 0.97}, {"member": "I", "note": "[surface] + HI → [Ag with 1 I] + HCl. With 1 I, a ligand is mainly bonded to a neighbouring Ag atom. As it relaxed in r²SCAN+rVV10, the slab sheared. Every Ag now has another at about 3.1 Å, against 3.9 in the crystal, so this may not be the real face. Its own record lists a doubt.", "r²SCAN+rVV10": -0.69, "HSE06-D3(BJ)": -0.78, "rev-vdW-DF2": -0.62, "RPBE": -0.33, "ωB97M-V": -0.65}, {"member": "Me₂amd", "note": "[surface] + H(Me₂amd) → [Ag with 1 Me₂amd] + HCl. Me₂amd is N,N'-dimethylacetamidinate. As it relaxed in r²SCAN+rVV10, the slab sheared. Every Ag now has another at about 3.1 Å, against 3.9 in the crystal, so this may not be the real face. Its own record lists a doubt.", "r²SCAN+rVV10": 0.5, "HSE06-D3(BJ)": 0.71, "rev-vdW-DF2": 0.33, "RPBE": 1.06, "ωB97M-V": 1.01}, {"member": "NMe₂", "note": "[surface] + HNMe₂ → [Ag with 1 NMe₂] + HCl. With 1 NMe₂, 3 of the surface's own Cl have gone to new sites, and that state's energy includes this, on which the methods can differ much. NMe₂ is dimethylamide. As it relaxed in r²SCAN+rVV10, the slab sheared. Every Ag now has another at about 3.1 Å, against 3.9 in the crystal, so this may not be the real face. Its own record lists a doubt.", "r²SCAN+rVV10": 1.51, "HSE06-D3(BJ)": 1.65, "rev-vdW-DF2": 1.14, "RPBE": 1.41}, {"member": "OCH₃", "note": "[surface] + CH₃OH → [Ag with 1 OCH₃] + HCl. As it relaxed in r²SCAN+rVV10, the slab sheared. Every Ag now has another at about 3.1 Å, against 3.9 in the crystal, so this may not be the real face. Its own record lists a doubt.", "r²SCAN+rVV10": 1.31, "HSE06-D3(BJ)": 1.6, "rev-vdW-DF2": 1.13, "RPBE": 1.19, "ωB97M-V": 1.6}, {"member": "acac", "note": "[surface] + Hacac → [Ag with 1 acac] + HCl. acac is acetylacetonate. As it relaxed in r²SCAN+rVV10, the slab sheared. Every Ag now has another at about 3.1 Å, against 3.9 in the crystal, so this may not be the real face. Its own record lists a doubt.", "r²SCAN+rVV10": 0.77, "HSE06-D3(BJ)": 0.98, "rev-vdW-DF2": 0.82, "RPBE": 1.57, "ωB97M-V": 1.07}, {"member": "hfac", "note": "[surface] + Hhfac → [Ag with 1 hfac] + HCl. hfac is hexafluoroacetylacetonate. As it relaxed in r²SCAN+rVV10, the slab sheared. Every Ag now has another at about 3.1 Å, against 3.9 in the crystal, so this may not be the real face. Its own record lists a doubt.", "r²SCAN+rVV10": 0.73, "HSE06-D3(BJ)": 1.1, "rev-vdW-DF2": 0.84, "RPBE": 1.64, "ωB97M-V": 1.03}], "agreement": {"margin": 0.03, "all methods but RPBE": {"on_each_member's_sign": {"agree": 11, "disagree": 0}, "on_each_pair's_order": {"agree": 48, "disagree": 3, "too_close_to_tell": 4}}, "all methods": {"on_each_member's_sign": {"agree": 11, "disagree": 0}, "on_each_pair's_order": {"agree": 39, "disagree": 10, "too_close_to_tell": 6}}, "HSE06-D3(BJ) against r²SCAN+rVV10": {"on_each_member's_sign": {"agree": 11, "disagree": 0}, "on_each_pair's_order": {"agree": 52, "disagree": 2, "too_close_to_tell": 1}, "mean_difference": 0.189, "mean_absolute_difference_as_percent_of_the_mean_size": 20.8, "mean_absolute_difference_in_changes_between_members_as_percent_of_their_mean_size": 18.6}, "rev-vdW-DF2 against r²SCAN+rVV10": {"on_each_member's_sign": {"agree": 11, "disagree": 0}, "on_each_pair's_order": {"agree": 51, "disagree": 1, "too_close_to_tell": 3}, "mean_difference": -0.0918, "mean_absolute_difference_as_percent_of_the_mean_size": 16.5, "mean_absolute_difference_in_changes_between_members_as_percent_of_their_mean_size": 21.7}, "ωB97M-V against r²SCAN+rVV10": {"on_each_member's_sign": {"agree": 10, "disagree": 0}, "on_each_pair's_order": {"agree": 43, "disagree": 1, "too_close_to_tell": 1}, "mean_difference": 0.332, "mean_absolute_difference_as_percent_of_the_mean_size": 35.2, "mean_absolute_difference_in_changes_between_members_as_percent_of_their_mean_size": 22.7}, "RPBE against r²SCAN+rVV10": {"on_each_member's_sign": {"agree": 11, "disagree": 0}, "on_each_pair's_order": {"agree": 42, "disagree": 9, "too_close_to_tell": 4}, "mean_difference": 0.259, "mean_absolute_difference_as_percent_of_the_mean_size": 45.4, "mean_absolute_difference_in_changes_between_members_as_percent_of_their_mean_size": 55.8}}}, {"quantity": "the energy for the atom to leave with its ligands, in eV", "methods_and_checks": ["A model of a step in thermal atomic layer etching. Materials and reagents are varied systematically, so this pair needn't be a known or workable etch. Each value is the energy of its equation's right side less the left, so a large positive one is a very unfavourable step. What isn't in square brackets is a gas. Each gas is the one written molecule, though some would condense or form dimers, as those of Al and Ga do strongly. Plane-wave PAW DFT, with no zero-point terms. Learned potentials proposed the structures, r²SCAN+rVV10 converged them, and any other method is a single point on those. RPBE has no dispersion term, so can put a state that dispersion binds, as it does a large adsorbed molecule, far too high. This sort missed our check against the temperatures at which chlorosilanes and TiCl₄ begin to etch fluoride powders, which tests only an order. Over 17 cases, the energy of an atom's whole removal from one flat face in r²SCAN+rVV10 put 28 of 38 like pairs (74%) in the measured order, where the mark was 75% and chance gives 50%. Those cases rest on seven slabs, and no other ligand or sort of surface was tested. With two or more ligands on the atom, one search alone can miss a far lower form. "], "members": [{"member": "Br", "note": "[Ag with 1 Br] → [vacancy] + AgBr. As it relaxed in r²SCAN+rVV10, the slab sheared. Every Ag now has another at about 3.1 Å, against 3.9 in the crystal, so this may not be the real face. Its own record lists a doubt.", "r²SCAN+rVV10": 3.1, "HSE06-D3(BJ)": 2.91, "rev-vdW-DF2": 2.38, "RPBE": 0.8, "ωB97M-V": 3.13}, {"member": "CF₃COO", "note": "[Ag with 1 CF₃COO] → [vacancy] + Ag(CF₃COO). As it relaxed in r²SCAN+rVV10, the slab sheared. Every Ag now has another at about 3.1 Å, against 3.9 in the crystal, so this may not be the real face. Its own record lists a doubt.", "r²SCAN+rVV10": 3.04, "HSE06-D3(BJ)": 2.55, "rev-vdW-DF2": 2.32, "RPBE": 0.36, "ωB97M-V": 2.73}, {"member": "CH₃", "note": "[Ag with 1 CH₃] → [vacancy] + Ag(CH₃). As it relaxed in r²SCAN+rVV10, the slab sheared. Every Ag now has another at about 3.1 Å, against 3.9 in the crystal, so this may not be the real face. Its own record lists a doubt.", "r²SCAN+rVV10": 2.54, "HSE06-D3(BJ)": 2.29, "rev-vdW-DF2": 2.01, "RPBE": 0.76, "ωB97M-V": 2.12}, {"member": "C₂H₅", "note": "[Ag with 1 C₂H₅] → [vacancy] + Ag(C₂H₅). As it relaxed in r²SCAN+rVV10, the slab sheared. Every Ag now has another at about 3.1 Å, against 3.9 in the crystal, so this may not be the real face. Its own record lists a doubt.", "r²SCAN+rVV10": 2.6, "HSE06-D3(BJ)": 2.43, "rev-vdW-DF2": 2.04, "RPBE": 0.81, "ωB97M-V": 2.39}, {"member": "HCOO", "note": "[Ag with 1 HCOO] → [vacancy] + Ag(HCOO). As it relaxed in r²SCAN+rVV10, the slab sheared. Every Ag now has another at about 3.1 Å, against 3.9 in the crystal, so this may not be the real face. Its own record lists a doubt.", "r²SCAN+rVV10": 2.95, "HSE06-D3(BJ)": 2.57, "rev-vdW-DF2": 2.23, "RPBE": 0.53, "ωB97M-V": 2.76}, {"member": "I", "note": "[Ag with 1 I] → [vacancy] + AgI. With 1 I, a ligand is mainly bonded to a neighbouring Ag atom. As it relaxed in r²SCAN+rVV10, the slab sheared. Every Ag now has another at about 3.1 Å, against 3.9 in the crystal, so this may not be the real face. Its own record lists a doubt.", "r²SCAN+rVV10": 3.14, "HSE06-D3(BJ)": 3.03, "rev-vdW-DF2": 2.41, "RPBE": 0.71, "ωB97M-V": 3.19}, {"member": "Me₂amd", "note": "[Ag with 1 Me₂amd] → [vacancy] + Ag(Me₂amd). As it relaxed in r²SCAN+rVV10, the slab sheared. Every Ag now has another at about 3.1 Å, against 3.9 in the crystal, so this may not be the real face. Its own record lists a doubt.", "r²SCAN+rVV10": 3.62, "HSE06-D3(BJ)": 3.34, "rev-vdW-DF2": 3.06, "RPBE": 1.07, "ωB97M-V": 3.27}, {"member": "NMe₂", "note": "[Ag with 1 NMe₂] → [vacancy] + Ag(NMe₂). With 1 NMe₂, 3 of the surface's own Cl have gone to new sites, and that state's energy includes this, on which the methods can differ much. As it relaxed in r²SCAN+rVV10, the slab sheared. Every Ag now has another at about 3.1 Å, against 3.9 in the crystal, so this may not be the real face. Its own record lists a doubt.", "r²SCAN+rVV10": 3.18, "HSE06-D3(BJ)": 3.03, "rev-vdW-DF2": 2.68, "RPBE": 1.12}, {"member": "OCH₃", "note": "[Ag with 1 OCH₃] → [vacancy] + Ag(OCH₃). As it relaxed in r²SCAN+rVV10, the slab sheared. Every Ag now has another at about 3.1 Å, against 3.9 in the crystal, so this may not be the real face. Its own record lists a doubt.", "r²SCAN+rVV10": 3.28, "HSE06-D3(BJ)": 2.95, "rev-vdW-DF2": 2.64, "RPBE": 1.21, "ωB97M-V": 3.22}, {"member": "acac", "note": "[Ag with 1 acac] → [vacancy] + Ag(acac). As it relaxed in r²SCAN+rVV10, the slab sheared. Every Ag now has another at about 3.1 Å, against 3.9 in the crystal, so this may not be the real face. Its own record lists a doubt.", "r²SCAN+rVV10": 2.97, "HSE06-D3(BJ)": 2.69, "rev-vdW-DF2": 2.3, "RPBE": 0.23, "ωB97M-V": 2.72}, {"member": "hfac", "note": "[Ag with 1 hfac] → [vacancy] + Ag(hfac). As it relaxed in r²SCAN+rVV10, the slab sheared. Every Ag now has another at about 3.1 Å, against 3.9 in the crystal, so this may not be the real face. Its own record lists a doubt.", "r²SCAN+rVV10": 2.64, "HSE06-D3(BJ)": 2.19, "rev-vdW-DF2": 1.95, "RPBE": -0.18, "ωB97M-V": 2.39}], "agreement": {"margin": 0.03, "all methods but RPBE": {"on_each_member's_sign": {"agree": 11, "disagree": 0}, "on_each_pair's_order": {"agree": 45, "disagree": 6, "too_close_to_tell": 4}}, "all methods": {"on_each_member's_sign": {"agree": 10, "disagree": 1}, "on_each_pair's_order": {"agree": 34, "disagree": 18, "too_close_to_tell": 3}}, "HSE06-D3(BJ) against r²SCAN+rVV10": {"on_each_member's_sign": {"agree": 11, "disagree": 0}, "on_each_pair's_order": {"agree": 47, "disagree": 5, "too_close_to_tell": 3}, "mean_difference": -0.28, "mean_absolute_difference_as_percent_of_the_mean_size": 9.3, "mean_absolute_difference_in_changes_between_members_as_percent_of_their_mean_size": 39.4}, "rev-vdW-DF2 against r²SCAN+rVV10": {"on_each_member's_sign": {"agree": 11, "disagree": 0}, "on_each_pair's_order": {"agree": 48, "disagree": 3, "too_close_to_tell": 4}, "mean_difference": -0.64, "mean_absolute_difference_as_percent_of_the_mean_size": 21.3, "mean_absolute_difference_in_changes_between_members_as_percent_of_their_mean_size": 26.9}, "ωB97M-V against r²SCAN+rVV10": {"on_each_member's_sign": {"agree": 10, "disagree": 0}, "on_each_pair's_order": {"agree": 40, "disagree": 0, "too_close_to_tell": 5}, "mean_difference": -0.196, "mean_absolute_difference_as_percent_of_the_mean_size": 7.1, "mean_absolute_difference_in_changes_between_members_as_percent_of_their_mean_size": 47.8}, "RPBE against r²SCAN+rVV10": {"on_each_member's_sign": {"agree": 10, "disagree": 1}, "on_each_pair's_order": {"agree": 39, "disagree": 14, "too_close_to_tell": 2}, "mean_difference": -2.33, "mean_absolute_difference_as_percent_of_the_mean_size": 77.6, "mean_absolute_difference_in_changes_between_members_as_percent_of_their_mean_size": 116.6}}}, {"quantity": "the energy of the whole removal from this site, in eV", "methods_and_checks": ["A model of a step in thermal atomic layer etching. Materials and reagents are varied systematically, so this pair needn't be a known or workable etch. Each value is the energy of its equation's right side less the left, so a large positive one is a very unfavourable step. What isn't in square brackets is a gas. Each gas is the one written molecule, though some would condense or form dimers, as those of Al and Ga do strongly. Plane-wave PAW DFT, with no zero-point terms. Learned potentials proposed the structures, r²SCAN+rVV10 converged them, and any other method is a single point on those. RPBE has no dispersion term, so can put a state that dispersion binds, as it does a large adsorbed molecule, far too high. This sort missed our check against the temperatures at which chlorosilanes and TiCl₄ begin to etch fluoride powders, which tests only an order. Over 17 cases, the energy of an atom's whole removal from one flat face in r²SCAN+rVV10 put 28 of 38 like pairs (74%) in the measured order, where the mark was 75% and chance gives 50%. Those cases rest on seven slabs, and no other ligand or sort of surface was tested. With two or more ligands on the atom, one search alone can miss a far lower form. "], "members": [{"member": "Br", "note": "[surface] + HBr → [vacancy] + AgBr + HCl. As it relaxed in r²SCAN+rVV10, the slab sheared. Every Ag now has another at about 3.1 Å, against 3.9 in the crystal, so this may not be the real face. Its own record lists a doubt.", "r²SCAN+rVV10": 2.76, "HSE06-D3(BJ)": 2.57, "rev-vdW-DF2": 2.08, "RPBE": 0.67, "ωB97M-V": 2.82}, {"member": "CF₃COO", "note": "[surface] + CF₃COOH → [vacancy] + Ag(CF₃COO) + HCl. As it relaxed in r²SCAN+rVV10, the slab sheared. Every Ag now has another at about 3.1 Å, against 3.9 in the crystal, so this may not be the real face. Its own record lists a doubt.", "r²SCAN+rVV10": 3.49, "HSE06-D3(BJ)": 3.42, "rev-vdW-DF2": 2.84, "RPBE": 1.48, "ωB97M-V": 3.55}, {"member": "CH₃", "note": "[surface] + CH₄ → [vacancy] + Ag(CH₃) + HCl. As it relaxed in r²SCAN+rVV10, the slab sheared. Every Ag now has another at about 3.1 Å, against 3.9 in the crystal, so this may not be the real face. Its own record lists a doubt.", "r²SCAN+rVV10": 4.55, "HSE06-D3(BJ)": 4.43, "rev-vdW-DF2": 3.66, "RPBE": 2.33, "ωB97M-V": 4.79}, {"member": "C₂H₅", "note": "[surface] + C₂H₆ → [vacancy] + Ag(C₂H₅) + HCl. As it relaxed in r²SCAN+rVV10, the slab sheared. Every Ag now has another at about 3.1 Å, against 3.9 in the crystal, so this may not be the real face. Its own record lists a doubt.", "r²SCAN+rVV10": 4.57, "HSE06-D3(BJ)": 4.48, "rev-vdW-DF2": 3.68, "RPBE": 2.38, "ωB97M-V": 4.88}, {"member": "HCOO", "note": "[surface] + HCOOH → [vacancy] + Ag(HCOO) + HCl. As it relaxed in r²SCAN+rVV10, the slab sheared. Every Ag now has another at about 3.1 Å, against 3.9 in the crystal, so this may not be the real face. Its own record lists a doubt.", "r²SCAN+rVV10": 3.62, "HSE06-D3(BJ)": 3.56, "rev-vdW-DF2": 2.95, "RPBE": 1.6, "ωB97M-V": 3.72}, {"member": "I", "note": "[surface] + HI → [vacancy] + AgI + HCl. As it relaxed in r²SCAN+rVV10, the slab sheared. Every Ag now has another at about 3.1 Å, against 3.9 in the crystal, so this may not be the real face. Its own record lists a doubt.", "r²SCAN+rVV10": 2.45, "HSE06-D3(BJ)": 2.25, "rev-vdW-DF2": 1.79, "RPBE": 0.38, "ωB97M-V": 2.54}, {"member": "Me₂amd", "note": "[surface] + H(Me₂amd) → [vacancy] + Ag(Me₂amd) + HCl. As it relaxed in r²SCAN+rVV10, the slab sheared. Every Ag now has another at about 3.1 Å, against 3.9 in the crystal, so this may not be the real face. Its own record lists a doubt.", "r²SCAN+rVV10": 4.13, "HSE06-D3(BJ)": 4.05, "rev-vdW-DF2": 3.39, "RPBE": 2.13, "ωB97M-V": 4.28}, {"member": "NMe₂", "note": "[surface] + HNMe₂ → [vacancy] + Ag(NMe₂) + HCl. As it relaxed in r²SCAN+rVV10, the slab sheared. Every Ag now has another at about 3.1 Å, against 3.9 in the crystal, so this may not be the real face. Its own record lists a doubt.", "r²SCAN+rVV10": 4.69, "HSE06-D3(BJ)": 4.68, "rev-vdW-DF2": 3.82, "RPBE": 2.54, "ωB97M-V": 5.04}, {"member": "OCH₃", "note": "[surface] + CH₃OH → [vacancy] + Ag(OCH₃) + HCl. As it relaxed in r²SCAN+rVV10, the slab sheared. Every Ag now has another at about 3.1 Å, against 3.9 in the crystal, so this may not be the real face. Its own record lists a doubt.", "r²SCAN+rVV10": 4.59, "HSE06-D3(BJ)": 4.55, "rev-vdW-DF2": 3.76, "RPBE": 2.4, "ωB97M-V": 4.82}, {"member": "acac", "note": "[surface] + Hacac → [vacancy] + Ag(acac) + HCl. As it relaxed in r²SCAN+rVV10, the slab sheared. Every Ag now has another at about 3.1 Å, against 3.9 in the crystal, so this may not be the real face. Its own record lists a doubt.", "r²SCAN+rVV10": 3.74, "HSE06-D3(BJ)": 3.67, "rev-vdW-DF2": 3.11, "RPBE": 1.8, "ωB97M-V": 3.79}, {"member": "hfac", "note": "[surface] + Hhfac → [vacancy] + Ag(hfac) + HCl. As it relaxed in r²SCAN+rVV10, the slab sheared. Every Ag now has another at about 3.1 Å, against 3.9 in the crystal, so this may not be the real face. Its own record lists a doubt.", "r²SCAN+rVV10": 3.38, "HSE06-D3(BJ)": 3.3, "rev-vdW-DF2": 2.79, "RPBE": 1.46, "ωB97M-V": 3.42}], "agreement": {"margin": 0.03, "all methods but RPBE": {"on_each_member's_sign": {"agree": 11, "disagree": 0}, "on_each_pair's_order": {"agree": 52, "disagree": 1, "too_close_to_tell": 2}}, "all methods": {"on_each_member's_sign": {"agree": 11, "disagree": 0}, "on_each_pair's_order": {"agree": 51, "disagree": 1, "too_close_to_tell": 3}}, "HSE06-D3(BJ) against r²SCAN+rVV10": {"on_each_member's_sign": {"agree": 11, "disagree": 0}, "on_each_pair's_order": {"agree": 53, "disagree": 0, "too_close_to_tell": 2}, "mean_difference": -0.0918, "mean_absolute_difference_as_percent_of_the_mean_size": 2.4, "mean_absolute_difference_in_changes_between_members_as_percent_of_their_mean_size": 7.2}, "rev-vdW-DF2 against r²SCAN+rVV10": {"on_each_member's_sign": {"agree": 11, "disagree": 0}, "on_each_pair's_order": {"agree": 53, "disagree": 0, "too_close_to_tell": 2}, "mean_difference": -0.736, "mean_absolute_difference_as_percent_of_the_mean_size": 19.3, "mean_absolute_difference_in_changes_between_members_as_percent_of_their_mean_size": 14.6}, "ωB97M-V against r²SCAN+rVV10": {"on_each_member's_sign": {"agree": 11, "disagree": 0}, "on_each_pair's_order": {"agree": 52, "disagree": 0, "too_close_to_tell": 3}, "mean_difference": 0.153, "mean_absolute_difference_as_percent_of_the_mean_size": 4.0, "mean_absolute_difference_in_changes_between_members_as_percent_of_their_mean_size": 14.3}, "RPBE against r²SCAN+rVV10": {"on_each_member's_sign": {"agree": 11, "disagree": 0}, "on_each_pair's_order": {"agree": 52, "disagree": 0, "too_close_to_tell": 3}, "mean_difference": -2.07, "mean_absolute_difference_as_percent_of_the_mean_size": 54.3, "mean_absolute_difference_in_changes_between_members_as_percent_of_their_mean_size": 13.8}}}, {"quantity": "the energy of the whole removal from the bulk crystal, in eV", "methods_and_checks": ["A model of a step in thermal atomic layer etching. Materials and reagents are varied systematically, so this pair needn't be a known or workable etch. Each value is the energy of its equation's right side less the left, so a large positive one is a very unfavourable step. What isn't in square brackets is a gas. Each gas is the one written molecule, though some would condense or form dimers, as those of Al and Ga do strongly. Plane-wave PAW DFT, with no zero-point terms. Learned potentials proposed the structures, r²SCAN+rVV10 converged them, and any other method is a single point on those. RPBE has no dispersion term, so can put a state that dispersion binds, as it does a large adsorbed molecule, far too high. This sort missed our check against the temperatures at which chlorosilanes and TiCl₄ begin to etch fluoride powders, which tests only an order. Over 17 cases, the energy of an atom's whole removal from one flat face in r²SCAN+rVV10 put 28 of 38 like pairs (74%) in the measured order, where the mark was 75% and chance gives 50%. Those cases rest on seven slabs, and no other ligand or sort of surface was tested. With two or more ligands on the atom, one search alone can miss a far lower form. "], "members": [{"member": "Br", "note": "[Ag's share of the crystal] + HBr → AgBr + HCl. Its own record lists a doubt.", "r²SCAN+rVV10": 2.2, "HSE06-D3(BJ)": 2.09, "rev-vdW-DF2": 1.75, "RPBE": 0.73, "ωB97M-V": 2.04}, {"member": "CF₃COO", "note": "[Ag's share of the crystal] + CF₃COOH → Ag(CF₃COO) + HCl. Its own record lists a doubt.", "r²SCAN+rVV10": 2.94, "HSE06-D3(BJ)": 2.95, "rev-vdW-DF2": 2.51, "RPBE": 1.55, "ωB97M-V": 2.77}, {"member": "CH₃", "note": "[Ag's share of the crystal] + CH₄ → Ag(CH₃) + HCl. Its own record lists a doubt.", "r²SCAN+rVV10": 3.99, "HSE06-D3(BJ)": 3.95, "rev-vdW-DF2": 3.33, "RPBE": 2.39, "ωB97M-V": 4.01}, {"member": "C₂H₅", "note": "[Ag's share of the crystal] + C₂H₆ → Ag(C₂H₅) + HCl. Its own record lists a doubt.", "r²SCAN+rVV10": 4.02, "HSE06-D3(BJ)": 4.01, "rev-vdW-DF2": 3.34, "RPBE": 2.45, "ωB97M-V": 4.1}, {"member": "HCOO", "note": "[Ag's share of the crystal] + HCOOH → Ag(HCOO) + HCl. Its own record lists a doubt.", "r²SCAN+rVV10": 3.06, "HSE06-D3(BJ)": 3.09, "rev-vdW-DF2": 2.61, "RPBE": 1.66, "ωB97M-V": 2.94}, {"member": "I", "note": "[Ag's share of the crystal] + HI → AgI + HCl. Its own record lists a doubt.", "r²SCAN+rVV10": 1.89, "HSE06-D3(BJ)": 1.78, "rev-vdW-DF2": 1.46, "RPBE": 0.45, "ωB97M-V": 1.76}, {"member": "Me₂amd", "note": "[Ag's share of the crystal] + H(Me₂amd) → Ag(Me₂amd) + HCl. Its own record lists a doubt.", "r²SCAN+rVV10": 3.57, "HSE06-D3(BJ)": 3.58, "rev-vdW-DF2": 3.05, "RPBE": 2.19, "ωB97M-V": 3.5}, {"member": "NMe₂", "note": "[Ag's share of the crystal] + HNMe₂ → Ag(NMe₂) + HCl. Its own record lists a doubt.", "r²SCAN+rVV10": 4.14, "HSE06-D3(BJ)": 4.2, "rev-vdW-DF2": 3.49, "RPBE": 2.6, "ωB97M-V": 4.25}, {"member": "OCH₃", "note": "[Ag's share of the crystal] + CH₃OH → Ag(OCH₃) + HCl. Its own record lists a doubt.", "r²SCAN+rVV10": 4.04, "HSE06-D3(BJ)": 4.08, "rev-vdW-DF2": 3.43, "RPBE": 2.47, "ωB97M-V": 4.03}, {"member": "acac", "note": "[Ag's share of the crystal] + Hacac → Ag(acac) + HCl. Its own record lists a doubt.", "r²SCAN+rVV10": 3.19, "HSE06-D3(BJ)": 3.2, "rev-vdW-DF2": 2.78, "RPBE": 1.86, "ωB97M-V": 3.01}, {"member": "hfac", "note": "[Ag's share of the crystal] + Hhfac → Ag(hfac) + HCl. Its own record lists a doubt.", "r²SCAN+rVV10": 2.82, "HSE06-D3(BJ)": 2.82, "rev-vdW-DF2": 2.45, "RPBE": 1.53, "ωB97M-V": 2.64}], "agreement": {"margin": 0.03, "all methods but RPBE": {"on_each_member's_sign": {"agree": 11, "disagree": 0}, "on_each_pair's_order": {"agree": 52, "disagree": 1, "too_close_to_tell": 2}}, "all methods": {"on_each_member's_sign": {"agree": 11, "disagree": 0}, "on_each_pair's_order": {"agree": 51, "disagree": 1, "too_close_to_tell": 3}}, "HSE06-D3(BJ) against r²SCAN+rVV10": {"on_each_member's_sign": {"agree": 11, "disagree": 0}, "on_each_pair's_order": {"agree": 53, "disagree": 0, "too_close_to_tell": 2}, "mean_difference": -0.01, "mean_absolute_difference_as_percent_of_the_mean_size": 1.2, "mean_absolute_difference_in_changes_between_members_as_percent_of_their_mean_size": 6.9}, "rev-vdW-DF2 against r²SCAN+rVV10": {"on_each_member's_sign": {"agree": 11, "disagree": 0}, "on_each_pair's_order": {"agree": 53, "disagree": 0, "too_close_to_tell": 2}, "mean_difference": -0.515, "mean_absolute_difference_as_percent_of_the_mean_size": 15.8, "mean_absolute_difference_in_changes_between_members_as_percent_of_their_mean_size": 14.7}, "ωB97M-V against r²SCAN+rVV10": {"on_each_member's_sign": {"agree": 11, "disagree": 0}, "on_each_pair's_order": {"agree": 52, "disagree": 0, "too_close_to_tell": 3}, "mean_difference": -0.0736, "mean_absolute_difference_as_percent_of_the_mean_size": 3.4, "mean_absolute_difference_in_changes_between_members_as_percent_of_their_mean_size": 13.8}, "RPBE against r²SCAN+rVV10": {"on_each_member's_sign": {"agree": 11, "disagree": 0}, "on_each_pair's_order": {"agree": 52, "disagree": 0, "too_close_to_tell": 3}, "mean_difference": -1.45, "mean_absolute_difference_as_percent_of_the_mean_size": 44.6, "mean_absolute_difference_in_changes_between_members_as_percent_of_their_mean_size": 13.9}}}]}